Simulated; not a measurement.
{"formula": "HfCoIrIn", "space_group": "F-43m", "property": "relaxed structure and formation energy", "method": {"name": "r²SCAN", "program": "dft", "known_error": "On magnetic metals in our tests, it missed measured formation enthalpies by 0.08 eV per atom and volumes by 2% on average. Its competing phases and elements may have used any of our builds. Put on one zero, their energies agreed within 0.13 meV per atom in nine of ten, but about one magnetic run in fifty ended in another state."}, "notes": ["A learned potential took the relaxation's first steps, and DFT finished it. No distortion of lower symmetry was looked for, except any that an order of spins or orbitals brings, so the crystal may be unstable against one.", "The values with spin–orbit coupling rest on a further run, with no atom moved and the spins started along c. All the others leave it out.", "The hull is built from a list of measured and predicted phases of these elements, in the same method. Most of those were relaxed by a learned potential and then loosely by DFT, which in a few left the potential's cell as it was.", "In our tests the cohesive energies of 22 transition metals missed by 0.4 eV per atom on average, and a compound carries its elements' errors in proportion.", "The states at the Fermi level are averaged over about 0.1 eV.", "Our list of phases has no other structure of this formula, so none was compared.", "r²SCAN puts the magnetic metals Cr, Fe and Co too low in energy beside many of their compounds, so one that has been made can seem unstable, most of all where that element is among its competing phases. In our tests, the formation energies of CoSb, Co₂P, Zr₂Co, HfCo₂, FeGe, FeSi and Cr₃Si lay about 0.1 to 0.2 eV per atom above measured ones, but those of Pt's alloys with Cr or Fe (CrPt₃, FePt, FePt₃ and Fe₃Pt) lay about as far below.", "r²SCAN can give a metal moments that are too large, or that the real one lacks, and can choose the wrong order."], "values": {"formation_energy_eV_per_atom": -0.575, "energy_above_hull_meV_per_atom": 0, "cohesive_energy_eV_per_atom": 5.73, "band_gap_eV": 0.0, "states_at_fermi_level_per_eV_per_atom": 0.28, "unenhanced_sommerfeld_coefficient_mJ_per_K2_per_mol_of_atoms": 0.67, "density_g_per_cm3": 13.88, "volume_Å3_per_atom": 16.29, "magnetic_order": "antiferromagnetic", "kind_of_order_is_decided_in_this_method": true, "net_moment_μB_per_formula_unit": 0.0, "formation_energy_with_spin_orbit_eV_per_atom": -0.574, "band_gap_with_spin_orbit_eV": 0.0, "states_at_fermi_level_with_spin_orbit_per_eV_per_atom": 0.28, "dimensions_of_bonding": 3, "is_polar": false, "nearest_neighbours_Å": {"Co–In": 2.77, "Hf–Co": 2.77, "Hf–Ir": 2.77}, "neighbours": {"Hf": "4 Co at 2.77 Å, 4 Ir at 2.77 Å and 6 In at 3.19 Å", "Co": "4 Hf at 2.77 Å, 4 In at 2.77 Å and 6 Ir at 3.19 Å", "Ir": "4 Hf at 2.77 Å, 4 In at 2.77 Å and 6 Co at 3.19 Å", "In": "4 Co at 2.77 Å, 4 Ir at 2.77 Å and 6 Hf at 3.19 Å"}, "lowest_mixture_of_other_formulas": [{"formula": "Hf2Ir3In2", "space_group": "R-3m", "share_of_atoms": 0.583, "formation_energy_eV_per_atom": -0.773, "structure_is_by_analogy": true}, {"formula": "Co2HfIn", "space_group": "Fm-3m", "share_of_atoms": 0.333, "formation_energy_eV_per_atom": -0.302, "structure_is_from": "the Materials Project"}, {"formula": "Co", "share_of_atoms": 0.083}], "energy_above_that_mixture_meV_per_atom": -24}, "structure": {"cell": {"a": 6.387}, "sites": [["Hf", "4a", 0, 0, 0], ["Co", "4c", 0.25, 0.25, 0.25], ["Ir", "4d", 0.75, 0.75, 0.75], ["In", "4b", 0.5, 0.5, 0.5]], "relaxed_in": "r²SCAN", "before_relaxation": {"source": "a calculated one from the Alexandria database", "space_group": "F-43m", "cell": {"a": 6.409}, "sites": [["Hf", "4a", 0, 0, 0], ["Co", "4c", 0.25, 0.25, 0.25], ["Ir", "4d", 0.75, 0.75, 0.75], ["In", "4b", 0.5, 0.5, 0.5]]}}, "notes_on_the_results": {"notes": ["The formation energy is relative to hcp Hf, ferromagnetic fcc Co (lower in r²SCAN than its usual form), fcc Ir and tetragonal In.", "Its electrons could fill whole bands, but these overlap the next by at least 1.58 eV."]}, "run_times": {"relaxation_and_ground_state": ["The learned potential PET-OMat, first guess at the structure, which DFT may not use (4 atoms): 6 s on 4 vCPUs (Intel Xeon).", "r²SCAN single point, 7 runs: from 5 s (4 atoms, 5×5×5 k-mesh, spin-polarised) to 90 s (16 atoms, 128 k-points, spin-polarised, light settings) on 4 vCPUs, summing to 4.2 min.", "r²SCAN relaxation (4 atoms, 8×8×8 k-mesh, spin-polarised, 4 steps): 11 s on 4 vCPUs (AMD EPYC).", "r²SCAN relaxation (4 atoms, 15×15×15 k-mesh, spin-polarised, 4 steps): 9 s on 16 vCPUs (AMD EPYC).", "r²SCAN single point with band energies (8 atoms, 640 k-points, bands at 186 k-points, spin-polarised): 39 s on 16 vCPUs (Intel Xeon).", "r²SCAN single point with density of states (8 atoms, 245 k-points, 1,960-point k-mesh for the density of states, spin-polarised): 51 s on 16 vCPUs (Intel Xeon).", "r²SCAN+SOC single point with density of states (8 atoms, 245 k-points, 1,960-point k-mesh for the density of states): 54 s on 16 vCPUs (Intel Xeon).", "Together these used 59 vCPU-minutes."]}}